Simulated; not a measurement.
{"fragment": "ZrCpCl3", "formula": "ZrC5H5Cl3", "abbreviations": {"Cp": "cyclopentadienyl, C5H5"}, "face": "ZrSi₂(021)", "about": "Part of a network of reactions for the thermal atomic layer deposition of ZrSi2 on itself. The slab was cut from the crystal at rev-vdW-DF2's lattice (a = 3.698, b = 14.789, c = 3.674 Å), and is 8.9 Å thick, with its lowest 56% of atoms held and Si outermost. In rev-vdW-DF2 it had the lowest surface energy, by only 2.8%, of 36 endings of 9 low-index faces that aren't polar, each in its smallest cell, at chemical potentials midway between those of the film's equilibria with its two neighbouring solids. In rev-vdW-DF2's tests of this slab with Cl, CO and an adatom, a finer k-mesh than the energies' moved an energy of adsorption by up to 0.02 eV (1.3%), a wider cell (where the site was the same) by 0.03 eV (2.3%), and more held layers by 0.10 eV (7.1%), where the percentages are of those energies' mean size. By rev-vdW-DF2's static energies this ending would take up more Si even at the film's Si-poor limit, so a lone fragment here binds to a face that would probably be partly covered.", "method": "Plane-wave PAW DFT. rev-vdW-DF2 made the structures and vibrations, from starts that learned potentials proposed, and r²SCAN+rVV10, optB88-vdW and RPBE are single points on those structures. optB88-vdW is close kin to rev-vdW-DF2, so their agreement shows little, and RPBE has no dispersion, so it binds large fragments too weakly. A star marks what is adsorbed. Each fragment is alone in its cell on a clean face, where a film that grows is crowded and rough. Energies are electronic, with no zero-point energy unless they say so. The slab is Zr18Si36, with its lowest 30 atoms held, in a cell of 0.92 nm² by 27.5 Å, with a dipole correction. Its k-mesh is 2×2 shifted for structures and 3×3 for energies, which are extrapolated from a Gaussian smearing of 0.2 eV. Each energy had a search for lower electronic states. rev-vdW-DF2's also tested for a magnet, and the other methods have spin only where it found one. Free molecules and solids were relaxed in rev-vdW-DF2 too, in cells and meshes of their own, and each method has one cutoff for them and the slab. Atoms count as bonded within 1.22 times the sum of their covalent radii plus 0.1 Å, and hollows of different stacking aren't told apart. Wavenumbers are with the slab held still, so by the reduced mass the stretch of a bond to one of its atoms is too low, by up to about half where that atom is much the lighter.", "search": "The learned potential PET-MAD relaxed 112 starts, which were made by bringing the free molecule down onto the face, and as that could put its centre on the slab, 72 more that were docked. It then tried 96 changes to the lowest. Another learned potential relaxed 144 more starts. DFT relaxed 5 of the proposed structures.", "known_errors": ["Against 9 binding energies of H, O and small molecules on Ru, Rh and Ir, derived from measurements, the mean absolute error was 0.33 eV (29% of the mean size) in rev-vdW-DF2, 0.49 (43%) in r²SCAN+rVV10, 0.33 (29%) in optB88-vdW and 0.29 (25%) in RPBE. In rev-vdW-DF2, all of them were too strong. RPBE's error is mostly that of NH₃ and two alkanes, which it binds too weakly or not at all. In rev-vdW-DF2, 7 differences between them of over 0.2 eV (0.61 on average) were 25% off, and 100% had the right sign. So rev-vdW-DF2 missed our pass mark (0.2 eV and 25%, with differences under 50% off and 85% right in sign). Trends between faces are barely tested. No measured case had a halogen, a precursor or a large ligand, or was on Mo or a compound.", "In all 26 whole reactions that were checked against tabulated enthalpies (of metal halides, carbonyls and RuO₄), all four methods put the way from the gaseous precursor to the film too far uphill, by a mean 1.6 to 1.9 eV a molecule (47% to 57% of the mean size). Their spread doesn't show this error, and how it's shared among the steps is unknown.", "A random 75 early fragments were searched again, about three times as hard and from another seed. In rev-vdW-DF2 that found a state over 0.1 eV lower (3% of a mean formation energy) in 6 of them, by at most 0.8 eV. The larger ones among them had had about 50 to 65 starts on PET-MAD, where later ones have 112."], "first_starts_that_became_something_else_on_PET-MAD": {"ZrCpCl2* + Cl*": 5}, "adsorption_energy_eV": {"reaction": "ZrCpCl3(g) → ZrCpCl3*", "rev-vdW-DF2": -1.55, "r²SCAN+rVV10": -1.54, "optB88-vdW": -1.6, "RPBE": 0.1, "range": "1.70 eV, 142% of their mean size (0.06 eV without RPBE)", "signs": "differ, but only by RPBE's"}, "formation_energy_eV": {"reaction": "Zr(solid) + 5 CH4(g) + 3 HCl(g) → ZrCpCl3* + 9 H2(g)", "rev-vdW-DF2": -1.16, "r²SCAN+rVV10": -0.79, "optB88-vdW": -1.46, "RPBE": 1.32, "range": "2.78 eV, 235% of their mean size (0.67 eV without RPBE)", "signs": "differ, but only by RPBE's"}, "desorption": {"about": "Whole, by detailed balance with an ideal gas, assuming that every collision sticks with no barrier, on 15 sites a nm². It may react sooner. The adsorbate's atoms vibrate harmonically on a rigid slab, with imaginary modes and those under 50 cm⁻¹ raised to that, which understates the entropy of what is loosely bound.", "°C": [200, 300, 400], "rev-vdW-DF2_zero_point_change_on_adsorbing_eV": 0.02, "free_energy_of_adsorption_at_10_Pa_eV": {"rev-vdW-DF2": [-0.11, 0.18, 0.46], "r²SCAN+rVV10": [-0.1, 0.18, 0.47], "optB88-vdW": [-0.15, 0.13, 0.42]}, "log10_rate_constant_per_s": {"rev-vdW-DF2": [2.5, 5.2, 7.1], "r²SCAN+rVV10": [2.6, 5.3, 7.1], "optB88-vdW": [2.1, 4.8, 6.7], "range": [0.5, 0.5, 0.4]}, "unbound_at_this_structure_or_too_weakly_bound_for_a_rate_in": ["RPBE"]}, "in_rev-vdW-DF2": {"bonded": "Zr to 2 Si and 2 Zr; Cl to 1 Zr (×2)", "bonds_to_the_slab_Å": {"Zr1–Si(s)": [2.77, 3.03], "Zr1–Zr(s)": [3.61, 3.66], "Cl12–Zr(s)": [2.72], "Cl13–Zr(s)": [2.66]}, "own_bonds_Å": {"Zr1–C2": 2.52, "Zr1–C4": 2.52, "C2–C4": 1.42, "Zr1–C6": 2.51, "C4–C6": 1.42, "Zr1–C8": 2.52, "C6–C8": 1.42, "Zr1–C10": 2.51, "C2–C10": 1.42, "C8–C10": 1.42, "Zr1–Cl12": 2.55, "Zr1–Cl13": 2.54, "Zr1–Cl14": 2.48}, "bader_charge_e": -0.36, "bader_charges_e": {"Zr1": 1.95, "C2": -0.14, "C4": -0.15, "C6": -0.14, "C8": -0.13, "C10": -0.14, "Cl12": -0.67, "Cl13": -0.67, "Cl14": -0.62}, "work_function_eV": {"clean": 4.95, "with_it": 4.36}, "d_band_centre_of_the_bonded_atoms_when_clean_eV": 1.3, "largest_move_of_a_slab_atom_Å": 0.22, "wavenumbers_cm-1": "41 46 47 60 63 79 109 116 140 145 196 203 243 254 270 302 306 322 597 598 803 810 817 829 832 895 902 1008 1011 1055 1059 1124 1251 1359 1359 1426 1429 3125 3135 3146 3151 3162", "poses_and_their_eV_above_it_on_the_structures_mesh": [["Zr to 2 Si and 2 Zr; Cl to 1 Zr (×2)", 0.0], ["Zr to 2 Si; Cl to 1 Zr (×2)", 0.22], ["Zr to 1 Si and 1 Zr; Cl to 1 Zr; Cl to 1 Si and 1 Zr", 0.36], ["Zr to 1 Si and 2 Zr; Cl to 1 Si and 1 Zr (×2)", 0.5], ["Zr to 1 Si and 2 Zr; Cl to 1 Zr; Cl to 1 Si and 1 Zr", 0.53]], "structure_Å": "Zr1 0.00 0.00 2.14; C2 -0.55 -2.15 3.34; H3 -0.29 -3.08 2.85; C4 -1.78 -1.44 3.20; H5 -2.64 -1.75 2.60; C6 -1.69 -0.26 3.98; H7 -2.47 0.50 4.07; C8 -0.42 -0.24 4.61; H9 -0.04 0.55 5.26; C10 0.28 -1.40 4.21; H11 1.30 -1.66 4.50; Cl12 -1.89 1.55 1.43; Cl13 2.24 -1.12 1.72; Cl14 1.19 2.04 2.91; Zr(s) -1.19 1.08 -1.15; Zr(s) 1.76 -0.90 -0.88; Si(s) -0.92 -1.53 0.03; Si(s) 1.33 1.75 0.05"}, "run_times": ["a search for a fragment's poses with the learned potential PET-MAD (68 atoms): 1,112 s on 16 vCPUs (Intel Xeon).", "relaxations with a learned potential, and not DFT (68 atoms): 34 s on one shared H100.", "rev-vdW-DF2 relaxation of a slab, 6 runs (54 to 68 atoms): 18 to 254 s each on 16 vCPUs (AMD EPYC, Intel Xeon).", "rev-vdW-DF2 single point on a slab, with a search for lower electronic states, 3 runs (54 to 68 atoms): 10 to 330 s each on 16 vCPUs (AMD EPYC, Intel Xeon).", "r²SCAN+rVV10 single point on a slab, with a search for lower electronic states, 2 runs (54 to 68 atoms): 146 to 227 s each on 16 vCPUs (Intel Xeon).", "optB88-vdW single point on a slab, with a search for lower electronic states, 2 runs (54 to 68 atoms): 28 to 75 s each on 16 vCPUs (AMD EPYC, Intel Xeon).", "RPBE single point on a slab, with a search for lower electronic states, 2 runs (54 to 68 atoms): 42 to 50 s each on 16 vCPUs (Intel Xeon).", "rev-vdW-DF2 force constants of an adsorbate by finite differences in the DFT code, 3 runs (68 atoms): 232 to 349 s each on 16 vCPUs (AMD EPYC, Intel Xeon)."]}